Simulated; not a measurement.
{"formula": "Si2CN4", "space_group": "Aea2", "property": "a dopant's or impurity's charge states, levels and formation energy", "of": {"defect": "interstitial K"}, "series": ["Guests between the atoms in Si2CN4 (Aea2)", "K between the atoms in different crystals"], "results": {"r²SCAN": {"method": {"name": "r²SCAN supercell at one k-point, searched from several starting structures in PBEsol, corrected for its size, and set against HSE06's band edges, with the energies of the states that are stable or nearly so from a larger supercell of 168 atoms", "program": "VASP 6.6.1 for the supercells and the alignment of the band edges, and our DFT code for the host's permittivities, gap in HSE06 and competing phases, with our own scripts for the search, the relaxations and the size correction", "known_error": "As it's run here, against 10 measured levels of interstitials (all in Si or Ge), this method was 0.08 eV off on average, or 7% of the gap (18% at worst), where guessing mid-gap is 27% off. Any that it didn't find in the gap (2) count as at its edge. That passed our mark. The tests of the method as it's run here weren't blind: the calculation, and our rules for which values count, were refined after results on those cases had been seen, though nothing was fitted to them. Formation energies were checked only for 8 interstitial 3d metals in Si, and were 0.43 eV (16%) from measured ones on average, and mostly too low.", "formation_energies": "They are VASP's, all raised by 0.01 eV, which is our DFT code's difference from it on single points at a charge of +1, each with its own elements. That is because VASP's PAW files here are lighter. At a charge of −3 the shifted energy still lies about 0.13 eV below our DFT code's."}, "values": {"host_band_gap_in_HSE06_eV": 5.77, "stable_charges": [1], "further_charges_may_be_stable": true, "transition_levels": [], "formation_energy_with_fermi_level_at_valence_band_top_eV": {"+1": -2.34}, "formation_energy_with_fermi_level_in_mid_gap_eV": 0.54, "growth_for_these_energies": {"chemical_potentials_from_elements_at_0_K_eV": {"K": -1.52}, "in_equilibrium_with": ["the phases into which the crystal would decompose, in its place", "elemental C", "solid KC₂N₃ from the Materials Project"]}}, "bader_charges": {"method": "Bader's partition of r²SCAN's density in our DFT code, on VASP's structures and spins, in units of e. They are usually much smaller than formal charges.", "by_the_cell's_charge": {"+1": {"guest": 0.85, "nearest_neighbours": [{"element": "Si", "count": 1, "mean_charge": 3.24, "in_the_perfect_crystal": 3.25}, {"element": "C", "count": 4, "mean_charge": 1.9, "in_the_perfect_crystal": 1.94}, {"element": "N", "count": 10, "mean_charge": -1.91, "in_the_perfect_crystal": -1.93}]}, "−1": {"guest": 0.84, "nearest_neighbours": [{"element": "C", "count": 4, "mean_charge": 1.73, "in_the_perfect_crystal": 1.94}, {"element": "N", "count": 8, "mean_charge": -1.81, "in_the_perfect_crystal": -1.81}]}, "−3": {"guest": 0.82, "nearest_neighbours": [{"element": "C", "count": 4, "mean_charge": 1.59, "in_the_perfect_crystal": 1.94}, {"element": "N", "count": 8, "mean_charge": -1.91, "in_the_perfect_crystal": -1.88}]}}}, "second_code": {"method": "Our DFT code repeated the stable states in r²SCAN as single points on VASP's structures and spins, with its own PAW files and its own energies of the elements. It then searched each for a lower electronic state, with the spin free and the atoms held. The structures, the band edges, any change in a larger supercell and any hydrogen-like estimate are taken from the first calculation, so those aren't checked.", "formation_energy_from_the_elements_in_mid_gap": {"VASP_eV": -0.98, "dft_eV": -0.98, "difference_as_percent": 0.5}, "search_by_charge": {"+1": "It found no state more than 0.05 eV lower.", "−1": "It found no state more than 0.05 eV lower.", "−3": "It found no state more than 0.05 eV lower."}}}, "HSE06": {"method": {"name": "HSE06 supercell at one k-point, with the atoms relaxed from where r²SCAN left them after a search in PBEsol, and corrected for its size, with r²SCAN's changes of energy in a larger supercell of 168 atoms", "program": "Our DFT code, after the semilocal runs in VASP 6.6.1, with our own scripts for the search, the relaxations and the size correction", "known_error": "As it's run here, against 9 measured levels of interstitials (all in Si or Ge), this method was 0.13 eV off on average, or 12% of the gap (28% at worst), where guessing mid-gap is 26% off. Any that it didn't find in the gap (2) count as at its edge. That missed our pass mark, since it lacked over a fifth of the levels. It gave no value for 1 more. The tests of the method as it's run here weren't blind: the calculation, and our rules for which values count, were refined after results on those cases had been seen, though nothing was fitted to them."}, "values": {"host_band_gap_eV": 5.78, "stable_charges": [1], "further_charges_may_be_stable": true, "transition_levels": []}}, "DD-RSH-CAM": {"method": {"name": "DD-RSH-CAM supercell at one k-point, with the atoms relaxed from where r²SCAN left them after a search in PBEsol, and corrected for its size, with r²SCAN's changes of energy in a larger supercell of 168 atoms", "program": "Our DFT code, after the semilocal runs in VASP 6.6.1, with our own scripts for the search, the relaxations and the size correction", "known_error": "As it's run here, against 9 measured levels of interstitials (all in Si or Ge), this method was 0.23 eV off on average, or 20% of the gap (54% at worst), and mostly too high, where guessing mid-gap is 26% off. Any that it didn't find in the gap (2) count as at its edge. That missed our pass mark, since it lacked over a fifth of the levels. It gave no value for 1 more. The tests of the method as it's run here weren't blind: the calculation, and our rules for which values count, were refined after results on those cases had been seen, though nothing was fitted to them."}, "values": {"host_band_gap_eV": 7.46, "stable_charges": [1], "further_charges_may_be_stable": true, "transition_levels": []}}}, "agreement": "The functionals r²SCAN, HSE06 and DD-RSH-CAM agree that this defect can turn positive (a donor level), and that it is stable at a charge of +1. A level counts here however deep it is, and needn't dope the crystal. Further charges may be stable in each. These results aren't independent: the hybrids start from r²SCAN's structures and spins, or from each other's, and try no other charge, and r²SCAN takes HSE06's band edges.", "formation_energy_from_the_elements_in_mid_gap": {"about": "The guest comes from its element at 0 K, and any atom that it replaces returns to its own, so no compound limits their chemical potentials. The Fermi level is in the middle of HSE06's gap, and each method has its own lowest charge there. The elements have r²SCAN's structures and magnetic orders in each method, but for weak moments and moves worth under 0.05 eV, and any change that r²SCAN found in a larger supercell is added in each. Unless it's noted otherwise, the r²SCAN and rev-vdW-DF2 values are VASP's, shifted by our DFT code's difference from it on single points in r²SCAN. The HSE06 value comes from the same code and supercells as its levels, with no dispersion forces. The rev-vdW-DF2 value comes from single points in VASP on r²SCAN's structures and spins, at each charge within 0.5 eV of the lowest in r²SCAN. HSE06's and rev-vdW-DF2's formation energies haven't been checked against measurements.", "r²SCAN": {"program": "VASP, shifted towards our DFT code", "charge": 1, "energy_eV": -0.98}, "HSE06": {"program": "our DFT code", "charge": 1, "energy_eV": -0.6, "by_charge_with_fermi_level_at_valence_band_top_eV": {"+1": -3.49}}, "rev-vdW-DF2": {"program": "VASP, shifted towards our DFT code", "charge": 1, "energy_eV": -0.93}, "agreement": {"on_the_sign": "they agree", "spread_eV": 0.38, "spread_as_percent_of_the_mean_size": 45}}, "explaining_quantities": {"about": "These are for the first supercell, and the charges that came out stable, except those whose energy is only an estimate. Each functional relaxes from the last one's structure, and stops once it's predicted to gain under 8 meV more (16 in r²SCAN, after its first step), so distances may be a few hundredths of an Å off its own minimum, or still the last one's. One k-point can split bonds that should be equal, by as much as 6% for a soft centre in a narrow gap, and so a splitting of that size doesn't show a real distortion. A guest's move off its site may be false too. Orbitals are Kohn–Sham ones at the supercell's one k-point, which misses the band edges, and count from that functional's own valence-band top with no correction for the cell's charge, so they aren't transition levels. The nearest atoms needn't all be bonded.", "host_band_edges_on_r²SCAN's_structure_with_the_mean_potentials_aligned": {"r²SCAN": {"valence_band_top_eV": 0.0, "conduction_band_bottom_eV": 4.94}, "HSE06": {"valence_band_top_eV": -0.61, "conduction_band_bottom_eV": 5.17}}, "host_static_permittivity_in_r²SCAN_principal_values": [5.0, 5.1, 8.9], "r²SCAN": {"moments_and_shares": "within VASP's atomic spheres", "by_charge": {"+1": {"nearest_atoms_Å": {"C": [2.66, 2.66, 2.82, 2.85], "N": [2.81, 2.81, 2.86, 2.87, 2.87, 2.88, 3.11, 3.17]}, "largest_move_of_a_host_atom_Å": 0.24, "the_cell's_moment_μB": 0, "highest_filled_orbital": {"eV": -0.12, "percent_on_the_guest": 0}, "lowest_empty_orbital": {"eV": 4.7, "percent_on_the_guest": 5}}, "-1": {"is_settled": false, "nearest_atoms_Å": {"N": [2.61, 2.74, 2.89, 2.94, 3.04, 3.11, 3.13, 3.13], "C": [2.81, 2.84, 2.87, 2.95]}, "largest_move_of_a_host_atom_Å": 1.09, "the_cell's_moment_μB": 0, "highest_filled_orbital": {"eV": 1.52, "percent_on_the_guest": 0}, "lowest_empty_orbital": {"eV": 4.42, "percent_on_the_guest": 2}}, "-3": {"is_settled": false, "nearest_atoms_Å": {"N": [2.67, 2.7, 2.71, 2.77, 3.03, 3.04, 3.22, 3.22], "C": [2.89, 2.92, 3.08, 3.14]}, "largest_move_of_a_host_atom_Å": 1.2, "the_cell's_moment_μB": 0, "highest_filled_orbital": {"eV": 1.49, "percent_on_the_guest": 1}, "lowest_empty_orbital": {"eV": 4.4, "percent_on_the_guest": 2}}}}, "HSE06": {"moments_and_shares": "Hirshfeld's and Voronoi's, in our DFT code", "by_charge": {"+1": {"nearest_atoms_Å": {"C": [2.64, 2.66, 2.81, 2.84], "N": [2.81, 2.81, 2.84, 2.84, 2.86, 2.87, 3.11, 3.18]}, "largest_move_of_a_host_atom_Å": 0.22, "the_cell's_moment_μB": 0, "highest_filled_orbital": {"eV": -0.13, "percent_on_the_guest": 0}, "lowest_empty_orbital": {"eV": 5.63, "percent_on_the_guest": 3}}, "-1": {"is_settled": false, "nearest_atoms_Å": {"N": [2.58, 2.71, 2.88, 2.94, 3.06, 3.11, 3.14, 3.15], "C": [2.8, 2.85, 2.89, 2.92]}, "largest_move_of_a_host_atom_Å": 1.09, "the_cell's_moment_μB": 0, "highest_filled_orbital": {"eV": 1.44, "percent_on_the_guest": 0}, "lowest_empty_orbital": {"eV": 5.36, "percent_on_the_guest": 1}}, "-3": {"is_settled": false, "nearest_atoms_Å": {"N": [2.67, 2.71, 2.71, 2.77, 3.04, 3.06, 3.23, 3.23], "C": [2.91, 2.91, 3.07, 3.17]}, "largest_move_of_a_host_atom_Å": 1.19, "the_cell's_moment_μB": 0, "highest_filled_orbital": {"eV": 1.39, "percent_on_the_guest": 1}, "lowest_empty_orbital": {"eV": 5.32, "percent_on_the_guest": 1}}}}, "DD-RSH-CAM": {"moments_and_shares": "Hirshfeld's and Voronoi's, in our DFT code", "by_charge": {"+1": {"nearest_atoms_Å": {"C": [2.62, 2.64, 2.8, 2.83], "N": [2.8, 2.81, 2.82, 2.82, 2.83, 2.84, 3.13, 3.2]}, "largest_move_of_a_host_atom_Å": 0.21, "the_cell's_moment_μB": 0, "highest_filled_orbital": {"eV": -0.14, "percent_on_the_guest": 0}, "lowest_empty_orbital": {"eV": 7.29, "percent_on_the_guest": 4}}, "-1": {"is_settled": false, "nearest_atoms_Å": {"N": [2.57, 2.69, 2.85, 2.9, 3.05, 3.12, 3.14, 3.18], "C": [2.8, 2.84, 2.88, 2.9]}, "largest_move_of_a_host_atom_Å": 1.06, "the_cell's_moment_μB": 0, "highest_filled_orbital": {"eV": 1.42, "percent_on_the_guest": 0}, "lowest_empty_orbital": {"eV": 7.03, "percent_on_the_guest": 2}}, "-3": {"is_settled": false, "nearest_atoms_Å": {"N": [2.67, 2.7, 2.71, 2.75, 3.03, 3.07, 3.21, 3.26], "C": [2.89, 2.9, 3.05, 3.2]}, "largest_move_of_a_host_atom_Å": 1.16, "the_cell's_moment_μB": 0, "highest_filled_orbital": {"eV": 1.4, "percent_on_the_guest": 1}, "lowest_empty_orbital": {"eV": 6.99, "percent_on_the_guest": 1}}}}}, "structure": {"host": {"relaxed_in": "r²SCAN", "relaxed_by": "our DFT code", "cell": {"a": 5.467, "b": 13.926, "c": 4.85}, "sites": [["Si", "8b", 0.097, 0.2023, 0], ["C", "4a", 0, 0, 0.0491], ["N", "8b", 0.0282, 0.0856, 0.0553], ["N", "8b", 0.1257, 0.228, 0.6543]], "starting_structure": "a calculated one from the Materials Project"}, "defect_in_r²SCAN": {"supercell_vectors_Å": [[10.935, 0.0, 0.0], [5.467, -6.963, -7.274], [5.467, 6.963, -7.274]], "the_16_nearest_atoms_from_the_guest_by_charge_Å": {"+1": [["C", 0.03, 0.05, -2.66], ["C", 0.03, 0.04, 2.66], ["N", -0.11, 1.24, -2.52], ["N", 0.16, -1.15, -2.55], ["C", -2.81, 0.05, -0.01], ["C", 2.85, 0.04, -0.01], ["N", -0.13, 1.23, 2.58], ["N", 2.63, -1.14, 0.01], ["N", 0.18, -1.16, 2.62], ["N", -2.6, 1.24, 0.02], ["N", -2.89, -1.15, 0.02], ["N", 0.69, -3.05, 0.52], ["N", 2.93, 1.24, 0.04], ["N", -0.64, 3.14, 0.52], ["Si", 2.23, -2.78, -0.24], ["Si", 0.55, -2.79, 2.23]], "-1, not settled": [["N", 0.36, -1.1, -2.34], ["N", 0.35, 1.21, -2.43], ["C", -2.79, -0.05, 0.34], ["C", 2.82, -0.03, 0.32], ["C", -0.03, -0.06, 2.87], ["N", -2.63, 1.15, 0.38], ["N", 2.65, -1.22, 0.37], ["C", 0.83, 0.04, -2.83], ["N", -0.16, 1.14, 2.82], ["N", -2.82, -1.26, 0.34], ["N", 2.88, 1.18, 0.33], ["N", 0.11, -1.26, 2.86], ["N", -0.64, 3.07, 0.83], ["N", 0.69, -3.15, 0.85], ["Si", -2.19, 2.79, 0.08], ["Si", -0.36, 2.68, -2.41]], "-3, not settled": [["N", 0.07, -1.05, -2.46], ["N", -2.3, 1.31, 0.52], ["N", 0.09, 1.25, -2.4], ["N", -2.55, -0.98, 0.42], ["C", 0.45, 0.2, 2.85], ["C", -0.38, 0.12, -2.89], ["N", 0.62, -1.0, 2.79], ["N", 2.87, -0.93, 0.35], ["C", -2.94, 0.2, 0.87], ["C", 3.12, 0.25, 0.29], ["N", 0.28, 1.39, 2.89], ["N", 1.04, -2.94, 0.82], ["N", -0.28, 3.24, 0.84], ["Si", -1.87, 2.85, 0.13], ["N", 3.28, 1.45, 0.29], ["Si", 0.78, -2.52, -2.45]]}}}, "notes": {"on all the methods": ["Charges from +1 to −3 were calculated, in a supercell of 84 atoms whose images lie 10.9 Å apart. There, at one mean-value k-point, away from Γ, VASP relaxed 167 defect structures with PBEsol, and then, with r²SCAN, the best at each charge that the defect held. A relaxation stops, often at its first step in the second functional, once it is predicted to gain under 4 meV more in the first or 8 meV in the second (16 after its first step), and that gain is counted. One that runs out of steps may have up to 50 meV left. The size correction (after Kumagai and Oba) uses a static permittivity of 5.0 to 8.9 by axis. Of the structures in PBEsol, 112 began from random places, at charges of +1, 0, −1, −2 and −3, and two of these came to no usable end. An earlier best structure at each such charge was also relaxed further in PBEsol, towards a tolerance of 0.2 meV. Where PBEsol left other forms near the best there, the lowest few were relaxed in r²SCAN too. Last, two in PBEsol began from the best structure of a nearby charge. That stage, with its finds carried to nearby charges, lowered the first supercell's own state by 1.07 eV at −3. Since the first supercell's size can decide between close structures, three more of them, at charges of −1 and −3, were relaxed in r²SCAN in a larger one too. For the charge −3 such a structure lies 0.38 eV (7% of HSE06's gap) below the earlier choice there, and 0.05 eV above it in the first supercell. It takes that one's place in both cells. A structure that was replaced didn't go on to the hybrids, in which it could be the lower.", "Only its likeliest places and some random ones were calculated, so a lower one may have been missed.", "A guest that takes a host atom's site, and leaves that atom between the others, can count as this defect too, but the search often misses such forms. The values aren't compared with those of the two as separate defects, which may cost less.", "Only the nearest neighbours are listed, so longer bonds may be left out.", "Every value leaves out spin–orbit coupling, which in r²SCAN hardly changes the host's gap.", "The host was relaxed with its symmetry kept. On a coarser k-mesh that both codes took, VASP's gap with the supercell's PAW files differs from our DFT code's in HSE06 by +0.001 eV (+0.0%), and in DD-RSH-CAM by +0.026 eV (+0.4%).", "DD-RSH-CAM's share of exact exchange comes from the electronic permittivity in r²SCAN, and wasn't made self-consistent. Fitted to the screening in the random-phase approximation on r²SCAN's bands, its inverse range is 1.31 Å⁻¹.", "The search can still miss a lower structure. In 91 settled defects of a random sample, twelve further random starting structures at each charge that they held lowered the least energy at some Fermi level by over 0.1 eV in 11, in r²SCAN's first supercell. The median of those falls was 0.4 eV (17% of the gap), and the largest 1.9 eV. Counting unstable charges too, 27 of 424 states fell by over 0.1 eV. This record's search had one more round than was tested there, and how often that still misses a structure wasn't measured.", "To scale any error here, 0.1 eV is 1.7% of this crystal's gap in HSE06. The tests and other runs of ours that the methods' notes cite mostly used earlier builds of the programs."], "on r²SCAN": ["Aligned by the mean electrostatic potential, HSE06's valence-band top lies 0.61 eV below r²SCAN's, and its conduction-band bottom 0.23 eV above r²SCAN's, whose gap is 4.94 eV with the supercell's settings. Unless it is said below, a deep level stays put while those edges move, so its depth changes by that edge's shift.", "With r²SCAN, VASP also relaxed the states that are stable or nearly so in a larger supercell, of 168 atoms whose images lie 13.9 Å apart, and corrected them likewise. That changed their energies by 0.00 eV at +1, +0.03 eV at 0, +0.07 eV at −1, −0.13 eV at −2 and −0.11 eV at −3. The results include those changes, while the structures and the relaxation that follows a capture are the first cell's. Any other charge takes the change of the nearest one that was repeated, or of that one's earlier structure where the larger cell chose another. Counting from the valence-band top, and with the structures that the larger cell chose, the first cell alone gave (+1/−1) at 3.94 eV; (−1/−3) at 4.93 eV. Not all of that is settled.", "At a charge of +1, it has 4 C at 2.66 to 2.85 Å, 10 N at 2.81 to 3.25 Å and 1 Si at 3.57 Å. At a charge of −1, it has 8 N at 2.61 to 3.13 Å and 4 C at 2.81 to 2.95 Å, and 2 C atoms have moved 0.9 to 1.1 Å off their sites. At a charge of −3, it has 8 N at 2.67 to 3.22 Å and 4 C at 2.89 to 3.14 Å, and 3 C atoms have moved 0.9 to 1.2 Å off their sites.", "By these energies the crystal can't form from N₂ at 1000 K and 1 bar (−1.03 eV for N), so, of the growths that its competing phases allow, the one that needs the least of that gas is taken, whether or not it is the best. These energies put the crystal 82 meV per atom above its competing phases of other formulas, so it is taken as level with them, which narrows the chemical potentials' range or fixes them. From its element at 0 K, whatever else that would form, it costs 1.52 eV less.", "The following capture's numbers are only for information, and aren't settled, since the energy of one of its two charges isn't. At a charge of −1 the defect can capture a hole from the valence-band top, which frees 3.87 eV. The atoms then move, by 6.2 amu^½ Å in mass-weighted distance, and give 2.11 eV to phonons, so the emission peaks at 1.76 eV. Of that relaxation, 0.22 eV is the correction for the cell's size, mostly for the ions' polarisation beyond it. The motion and its forces are only those within the cell. Any error in HSE06's gap passes into these energies. So this capture's relaxation probably includes a step from one well to another, which one pair of parabolas doesn't describe, and no phonon energy, Huang–Rhys factor, barrier or width is given. This capture is at the level (0/−1), 3.87 eV above the valence-band top and 1.90 eV below the conduction-band bottom. That isn't among the levels above, since the state at a charge of 0 misses being stable by 0.10 eV where it comes nearest. In that state, with one unpaired electron and 58% of the atoms' spin on one C, it has 7 N at 2.58 to 3.13 Å and 4 C at 2.71 to 2.84 Å.", "At a charge of −1 or −3 the defect has more electrons than its kind usually holds. The extra electrons may be trapped on the host's atoms beside it, and no run shows whether they would be lower if trapped far away. The search stops at a charge of −3, though the defect may have room for more electrons. So a level may be missing, and the formation energy too high where the Fermi level is high. Runs beyond it were made, but some didn't settle or moved atoms too far out for this cell.", "At a charge of −3, but for the move of the conduction-band bottom to HSE06's, electrons are bound hardly more deeply than in the perfect crystal, if at all, and may lie on the host. So that charge isn't counted. A charge more negative than 0 would be unusual for this defect, and isn't counted. Whether a charge more negative than +1 is stable isn't known, since that turns on an energy that this method can't give.", "These numbers aren't settled, and are only for information. With the Fermi level at the valence-band top, the formation energy came out at 1.74 eV at a charge of 0, 5.61 eV at −1, 10.52 eV at −2 and 15.28 eV at −3. Counted from the valence-band top, the runs put the level (+1/−1) at 3.97 eV and the level (−1/−3) at 4.84 eV.", "With the Fermi level less than 2.34 eV above the valence-band top its energy is below zero, so it would form until it had pushed the Fermi level back. No growth is in equilibrium with so unstable a crystal. ", "HSE06 often makes so wide a gap too narrow, by a few tenths of an eV or, in the widest, by over 2 eV, so levels may lie further from one edge or both than is given, and one just inside the true gap may be missed. The edges' error also passes into the formation energies of charged states, and of those with a shallow or localised carrier.", "The chemical potentials rest on energies at 0 K in r²SCAN, by our DFT code, of the elements, the host and any competing phases, each relaxed within its symmetry and searched for lower magnetic states in small cells. Those phases were picked from lists of known and predicted crystals by earlier calculations and learned potentials' estimates, so one may have been missed. Unmeasured cells that seem to be only the host with a little of the guest weren't counted."], "on HSE06": ["Our DFT code then relaxed the perfect cell and five of the defect's structures in HSE06, on the same lattice. The perfect cell's atoms moved by up to 0.01 Å, which gained 0.07 eV, and the defect's structures were given the same moves beforehand. The valence-band top and the gap of 5.78 eV are HSE06's by our DFT code for the crystal's own cell, whose atoms were relaxed likewise, but on a k-mesh and with its symmetry kept. That widened the gap by 0.01 eV.", "The study in r²SCAN has these doubts. At a charge of −3, but for the move of the conduction-band bottom to HSE06's, electrons are bound hardly more deeply than in the perfect crystal, if at all, and may lie on the host. So that charge isn't counted. A charge more negative than 0 would be unusual for this defect, and isn't counted. Whether a charge more negative than +1 is stable isn't known, since that turns on an energy that this method can't give. The hybrid started only from its structures, so a level beside a charge of −1 and −3 isn't settled here either.", "At each structure's end our DFT code searched for a lower electronic state, with the net spin free. The atoms were held in that search, so it can miss a state that is lower only once they have moved. For the states that count it found none more than 0.03 eV lower.", "With r²SCAN, VASP also relaxed the states that are stable or nearly so in a larger supercell, of 168 atoms whose images lie 13.9 Å apart, and corrected them likewise. That changed their energies by 0.00 eV at +1, +0.03 eV at 0, +0.07 eV at −1, −0.13 eV at −2 and −0.11 eV at −3. HSE06 wasn't run in that cell, and its energies at those charges are given the same changes. Any other charge takes the change of the nearest one that was repeated, or of that one's earlier structure where the larger cell chose another.", "As the Fermi level rises through the gap, the defect's charge seems to go from +1 to −1, then −3. (+1/−1) isn't settled, and came out 3.99 eV above the valence-band top and 1.79 eV below the conduction-band bottom. It takes more than one electron at once (negative U), and there the charge 0 lies 0.19 eV higher. (−1/−3) isn't settled, and came out 4.82 eV above the valence-band top and 0.96 eV below the conduction-band bottom. It takes more than one electron at once (negative U), and there the charge −2 lies 0.19 eV higher.", "Counting from the valence-band top, the study from r²SCAN's energies, in HSE06's gap of 5.77 eV on r²SCAN's structure, has (+1/−1) at 3.97 eV; (−1/−3) at 4.84 eV. Not all of that study's levels are settled.", "At a charge of +1, it has 4 C at 2.64 to 2.84 Å and 9 N at 2.81 to 3.18 Å. At a charge of −1, it has 8 N at 2.58 to 3.15 Å and 4 C at 2.80 to 2.92 Å, and 2 C atoms have moved 0.9 to 1.1 Å off their sites. At a charge of −3, it has 8 N at 2.67 to 3.23 Å and 4 C at 2.91 to 3.17 Å, and 3 C atoms have moved 0.9 to 1.2 Å off their sites.", "The defect's own relaxation in HSE06 gained 0.02 eV at +1, 0.01 eV at 0, 0.01 eV at −1, 0.02 eV at −2 and 0.03 eV at −3.", "The following capture's numbers are only for information, and aren't settled, since one of its two states isn't counted as stable. At a charge of −1 the defect can capture a hole from the valence-band top, which frees 3.80 eV. The atoms then move, by 6.2 amu^½ Å in mass-weighted distance, and give 2.30 eV to phonons, so the emission peaks at 1.50 eV. Of that relaxation, 0.22 eV is the correction for the cell's size, mostly for the ions' polarisation beyond it. The motion and its forces are only those within the cell. Any error in HSE06's gap passes into these energies. So this capture's relaxation probably includes a step from one well to another, which one pair of parabolas doesn't describe, and no phonon energy, Huang–Rhys factor, barrier or width is given. This capture is at the level (0/−1), 3.80 eV above the valence-band top and 1.99 eV below the conduction-band bottom. That isn't among the levels above, since the state at a charge of 0 misses being stable by 0.19 eV where it comes nearest. In that state, with one unpaired electron and 51% of the atoms' spin on one C, it has 6 N at 2.56 to 2.92 Å and 4 C at 2.70 to 2.84 Å.", "At a charge of −1 or −3 the defect has more electrons than its kind usually holds. The extra electrons may be trapped on the host's atoms beside it, and no run shows whether they would be lower if trapped far away. The search stops at a charge of −3, though the defect may have room for more electrons. So a level may be missing where the Fermi level is high. Runs beyond it were made, but some didn't settle or moved atoms too far out for this cell.", "HSE06 often makes so wide a gap too narrow, by a few tenths of an eV or, in the widest, by over 2 eV, so levels may lie further from one edge or both than is given, and one just inside the true gap may be missed."], "on DD-RSH-CAM": ["Our DFT code then relaxed the perfect cell and five of the defect's structures in DD-RSH-CAM, on the same lattice. The perfect cell's atoms moved by up to 0.05 Å, which gained 0.36 eV, and the defect's structures were given the same moves beforehand. The valence-band top and the gap of 7.46 eV are DD-RSH-CAM's by our DFT code for the crystal's own cell, whose atoms were relaxed likewise, but on a k-mesh and with its symmetry kept. That widened the gap by 0.04 eV. DD-RSH-CAM's share of exact exchange falls from 100% at short range to 30% at long range, which is the inverse of the crystal's electronic permittivity, and is half way between at 0.4 Å.", "The study in r²SCAN has these doubts. At a charge of −3, but for the move of the conduction-band bottom to HSE06's, electrons are bound hardly more deeply than in the perfect crystal, if at all, and may lie on the host. So that charge isn't counted. A charge more negative than 0 would be unusual for this defect, and isn't counted. Whether a charge more negative than +1 is stable isn't known, since that turns on an energy that this method can't give. The hybrid started only from its structures, so a level beside a charge of −1 and −3 isn't settled here either.", "At each structure's end our DFT code searched for a lower electronic state, with the net spin free. The atoms were held in that search, so it can miss a state that is lower only once they have moved. For the states that count it found none more than 0.03 eV lower.", "With r²SCAN, VASP also relaxed the states that are stable or nearly so in a larger supercell, of 168 atoms whose images lie 13.9 Å apart, and corrected them likewise. That changed their energies by 0.00 eV at +1, +0.03 eV at 0, +0.07 eV at −1, −0.13 eV at −2 and −0.11 eV at −3. DD-RSH-CAM wasn't run in that cell, and its energies at those charges are given the same changes. Any other charge takes the change of the nearest one that was repeated, or of that one's earlier structure where the larger cell chose another.", "As the Fermi level rises through the gap, the defect's charge seems to go from +1 to −1, then −3. (+1/−1) isn't settled, and came out 5.12 eV above the valence-band top and 2.34 eV below the conduction-band bottom. It takes more than one electron at once, but there the charge 0 lies 0.05 eV higher, so near that a negative U isn't shown. (−1/−3) isn't settled, and came out 5.94 eV above the valence-band top and 1.52 eV below the conduction-band bottom. It takes more than one electron at once, but there the charge −2 lies 0.07 eV higher, so near that a negative U isn't shown.", "Counting from the valence-band top, the study from r²SCAN's energies, in HSE06's gap of 5.8 eV, has (+1/−1) at 3.97 eV; (−1/−3) at 4.84 eV. That puts (+1/−1) 1.80 eV and (−1/−3) 0.93 eV below HSE06's conduction-band bottom. Not all of that study's levels are settled.", "At a charge of +1, it has 4 C at 2.62 to 2.83 Å and 8 N at 2.80 to 3.20 Å. At a charge of −1, it has 6 N at 2.57 to 3.12 Å and 4 C at 2.80 to 2.90 Å, and 2 C atoms have moved 0.9 to 1.1 Å off their sites. At a charge of −3, it has 7 N at 2.67 to 3.21 Å and 4 C at 2.89 to 3.20 Å, and 3 C atoms have moved 0.9 to 1.2 Å off their sites.", "The defect's own relaxation in DD-RSH-CAM gained 0.03 eV at +1, 0.03 eV at 0, 0.07 eV at −1, 0.07 eV at −2 and 0.15 eV at −3.", "The following capture's numbers are only for information, and aren't settled, since one of its two states isn't counted as stable. At a charge of −1 the defect can capture a hole from the valence-band top, which frees 5.06 eV. The atoms then move, by 6.2 amu^½ Å in mass-weighted distance, and give 2.65 eV to phonons, so the emission peaks at 2.42 eV. Of that relaxation, 0.21 eV is the correction for the cell's size, mostly for the ions' polarisation beyond it. The motion and its forces are only those within the cell. Any error in DD-RSH-CAM's gap passes into these energies. So this capture's relaxation probably includes a step from one well to another, which one pair of parabolas doesn't describe, and no phonon energy, Huang–Rhys factor, barrier or width is given. This capture is at the level (0/−1), 5.06 eV above the valence-band top and 2.40 eV below the conduction-band bottom. That isn't among the levels above, since the state at a charge of 0 misses being stable by 0.05 eV where it comes nearest. In that state, with one unpaired electron and 53% of the atoms' spin on one C, it has 6 N at 2.56 to 2.90 Å and 4 C at 2.68 to 2.83 Å.", "At a charge of −1 or −3 the defect has more electrons than its kind usually holds. The extra electrons may be trapped on the host's atoms beside it, and no run shows whether they would be lower if trapped far away. The search stops at a charge of −3, though the defect may have room for more electrons. So a level may be missing where the Fermi level is high. Runs beyond it were made, but some didn't settle or moved atoms too far out for this cell."]}, "run_times": ["HSE06 single point, with a search for lower states, in our DFT code, 2 runs (84 to 85 atoms): 262 to 307 s each on 8 vCPUs (AMD EPYC).", "HSE06 relaxation, with a search for lower states, in our DFT code, 6 runs (84 to 85 atoms): 236 to 952 s each on 8 vCPUs (AMD EPYC, Intel Xeon).", "HSE06 band edges of the host in our DFT code (14 atoms): 15 s on 16 vCPUs (AMD EPYC).", "HSE06 relaxation of the host's own cell in our DFT code (14 atoms): 46 s on 8 vCPUs (Intel Xeon).", "HSE06 band edges of the host in our DFT code (14 atoms): 40 s on 8 vCPUs (AMD EPYC).", "DD-RSH-CAM single point, with a search for lower states, in our DFT code, 2 runs (84 to 85 atoms): 283 to 1,253 s each on 8 vCPUs (AMD EPYC, Intel Xeon).", "DD-RSH-CAM relaxation, with a search for lower states, in our DFT code, 6 runs (84 to 85 atoms): 471 to 1,636 s each on 8 vCPUs (AMD EPYC, Intel Xeon).", "DD-RSH-CAM band edges of the host in our DFT code (14 atoms): 22 s on 16 vCPUs (AMD EPYC).", "DD-RSH-CAM relaxation of the host's own cell in our DFT code (14 atoms): 86 s on 8 vCPUs (AMD EPYC).", "DD-RSH-CAM band edges of the host in our DFT code (14 atoms): 120 s on 8 vCPUs (Intel Xeon).", "HSE06 single point of a reference in our DFT code (1 atoms): 30 s on 8 vCPUs (AMD EPYC).", "r²SCAN single point, with a search for lower states, in our DFT code, 4 runs (84 to 85 atoms): 35 to 141 s each on 8 vCPUs (AMD EPYC, Intel Xeon).", "r²SCAN single point of a reference in our DFT code (1 atoms): 5 s on 8 vCPUs (AMD EPYC)."]}